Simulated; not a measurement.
{"material": "amorphous Hf₈₅La₁₅ oxide", "nominal_atomic_percent": {"Hf": 29.06, "La": 5.13, "O": 65.81}, "how_its_cells_were_made": "The learned potential PET-MAD-S 1.6 cooled 6 melts of about 100 atoms (starting temperature 4300 to 4500 K) at 94 to 98 K/ps, with its pressure corrected to DFT's, to 45% of their starting temperature, and then to 300 K in a few ps. VASP, in r²SCAN+rVV10 without spin, then relaxed each glass's atoms and volume at 0 K. Springs kept the hot anions from pairing. So fast a quench leaves more disorder than a real glass has, and the composition may really crystallise or unmix.", "cell": "Number 2 of 6. One cell's values scatter about the glass's.", "atoms_in_the_cell": {"Hf": 29, "La": 4, "O": 64}, "structure": {"method": "A learned potential's quench, last relaxed in r²SCAN+rVV10 by our DFT code.", "cubic_cell_side_angstrom": 10.639, "positions_angstrom": {"Hf": [[9.39, 1.74, 7.45], [6.33, 4.19, 9.38], [5.45, 9.55, 1.08], [8.48, 9.51, 1.69], [7.19, 6.14, 6.47], [7.22, 0.88, 9.64], [0.1, 10.27, 9.48], [1.06, 2.57, 10.51], [7.93, 6.51, 0.67], [9.41, 9.18, 6.55], [3.58, 0.7, 8.82], [2.23, 8.31, 8.19], [0.79, 7.47, 0.8], [4.4, 6.1, 0.97], [6.42, 4.81, 3.28], [9.31, 3.77, 5.1], [6.29, 2.59, 6.53], [0.36, 0.52, 4.13], [1.82, 3.06, 6.1], [5.75, 7.73, 9.05], [1.72, 8.09, 4.26], [8.68, 3.31, 1.29], [2.37, 10.29, 1.4], [5.69, 9.88, 6.8], [2.59, 5.07, 9.27], [9.52, 6.78, 4.06], [4.61, 2.7, 1.25], [5.19, 8.01, 3.76], [3.69, 0.47, 4.4]], "La": [[3.81, 5.9, 6.11], [7.06, 1.27, 3.58], [1.68, 4.44, 2.83], [9.89, 5.69, 8.45]], "O": [[6.37, 9.71, 9.03], [0.11, 1.63, 8.91], [2.75, 2.42, 9.22], [0.75, 4.3, 9.55], [0.01, 8.66, 8.07], [9.32, 0.1, 3.07], [0.0, 5.23, 4.77], [8.09, 5.18, 2.1], [5.85, 7.74, 7.0], [9.88, 9.18, 0.36], [2.99, 1.49, 6.0], [7.56, 9.79, 6.19], [4.33, 4.44, 10.3], [4.69, 1.36, 2.78], [6.98, 0.24, 0.97], [10.52, 3.28, 6.83], [5.56, 0.95, 5.4], [4.08, 9.31, 8.11], [8.7, 7.67, 2.42], [2.78, 4.17, 4.83], [10.36, 8.56, 4.74], [8.04, 5.42, 4.54], [1.96, 9.96, 4.81], [1.26, 8.94, 2.34], [8.83, 7.24, 6.12], [10.64, 3.49, 1.39], [2.08, 0.89, 3.0], [4.54, 9.32, 5.17], [4.52, 8.03, 0.16], [2.11, 7.57, 6.28], [3.37, 7.02, 3.79], [7.12, 8.36, 0.41], [7.51, 6.59, 8.52], [8.14, 4.48, 10.24], [5.81, 6.38, 4.85], [6.05, 3.53, 4.79], [0.59, 6.68, 2.82], [2.49, 4.47, 7.4], [1.81, 8.92, 10.41], [5.87, 6.69, 2.29], [6.08, 6.01, 10.39], [6.56, 3.13, 1.98], [7.57, 2.46, 8.29], [8.7, 2.95, 3.34], [5.34, 1.13, 7.84], [9.81, 6.55, 0.06], [8.74, 1.71, 0.1], [2.61, 2.92, 1.18], [0.49, 2.49, 4.5], [4.46, 4.52, 2.34], [2.37, 6.06, 0.81], [1.87, 10.4, 8.36], [10.24, 0.38, 6.07], [5.83, 2.39, 10.2], [8.11, 2.07, 5.79], [3.98, 9.37, 2.52], [8.87, 10.61, 8.45], [0.93, 0.64, 0.48], [5.71, 4.43, 7.44], [8.35, 4.55, 6.86], [6.54, 9.35, 2.91], [1.35, 6.7, 9.11], [3.84, 6.67, 8.56], [4.05, 0.29, 0.17]]}}, "density": {"method": "The volume that VASP's r²SCAN+rVV10 gave after the learned potential's quench.", "known_error": "It was 4% from the measured density (root mean square) in 45 oxide glasses and dense films.", "g_per_cm3": 9.32}, "thermal_conductivity": {"method": "Calculated by the harmonic theory of Allen and Feldman, in r²SCAN+rVV10 without spin, by our plane-wave PAW DFT code. That relaxed the cell's atoms again at its volume, to 0.003 eV/Å, and found its force constants by perturbation theory, at 500 eV and Γ. They were interpolated to 4×4×4 wavevectors, with the long-ranged forces of the Born charges. A mode's diffusivity sums its couplings to the others by the heat flux, and we gave that sum's delta function a Gaussian's standard deviation of 1.1 meV, which is four spacings of the lower half of the modes. The modes have Bose–Einstein statistics, and the structure is frozen at every temperature. Anharmonicity, the long free paths of sound waves, any electrons' heat and a film's interfaces are left out.", "known_error": "It usually reads low, and it failed its check on films. For about 55 bulk oxide glasses at room temperature, it gave a median 0.8 of the measured value, and 0.65 to 1.1 for eight in ten. About a quarter of those were measured as diffusivities, which we multiplied by our own heat capacities. For 19 oxide and nitride films the median was 0.8 too, but that range was 0.5 to 1.6, and it predicted the changes between one laboratory's films no better than assuming none. In–Zn and In–Ga–Zn oxides read 0.45 to 0.75, and no oxide of Hf or Zr could be checked. Other temperatures are nearly unchecked, and the cold values can be much lower still, as Si₃N₄'s was at 100 K.", "cautions": ["Some of these results are doubtful; see the notes after them."], "at_300_k_w_per_m_k": 0.838, "along_x_y_and_z_at_300_k_w_per_m_k": [0.837, 0.842, 0.836], "by_temperature_w_per_m_k": {"100 K": 0.419, "150 K": 0.573, "200 K": 0.691, "250 K": 0.777, "300 K": 0.838, "400 K": 0.915, "500 K": 0.957, "600 K": 0.982}, "notes_on_the_results": {"cautions": ["In this cell, some interpolated modes away from Γ are imaginary, and are left out."]}}, "dielectric_response": {"method": "Perturbation theory in r²SCAN+rVV10 by our DFT code, on a shifted 2×2×2 mesh, with the ions' part from the harmonic modes at Γ. One soft mode can dominate that part in a cell.", "known_error": "These weren't themselves checked against measurements. In 356 oxide cells both constants were a median 2% above those of a method in VASP, whose static constant erred by about 25% against measured oxides. That one was 1.6 to 1.8 times too high for five of nine films with much La or Zr, and only 0.4 to 0.6 of the four highest measured constants, those of Nb₂O₅, SrTa₂O₆, LaLuO₃ and a bismuth borate.", "electronic_dielectric_constant": 4.48, "static_dielectric_constant": 19.8, "mean_born_charges_e": {"Hf": 5.0, "La": 4.27, "O": -2.53}}, "run_times": ["r²SCAN+rVV10 relaxation, perturbation theory with a field and Allen–Feldman sums in our DFT code (97 atoms): 806 s on 16 vCPUs (AMD EPYC)."]}